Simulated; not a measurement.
{"formula": "Bi2O2(SO3)", "space_group": "P1", "property": "spin–orbit splittings at the band edges", "method": {"name": "r²SCAN with spin–orbit coupling", "program": "dft", "known_error": "In our tests on 11 semiconductors with no atom heavier than tellurium, r²SCAN's split-off energies were typically 5% under the measured ones (in Carrier and Wei, arXiv:cond-mat/0403409), while its gaps are usually too narrow, and its spin splittings have had only one test against measurement (Sakano et al., arXiv:1205.3005)."}, "notes": ["The bands, and so the gap, were made self-consistent with spin–orbit coupling, with no atom moved.", "Coordinates of k are in the reciprocal axes of the conventional cell.", "The remaining notes are on the crystal's structure and ground state.", "With spin–orbit coupling a gap in r²SCAN is usually too narrow, so it needn't be nearer the real one than the gap without."], "values": {"r²SCAN_gap_without_the_coupling_eV": 2.52, "r²SCAN_gap_with_the_coupling_eV": 1.9, "valence_top_at": "near k = (0.5, 0.5, −0.48)", "conduction_bottom_at": "near k = (0.15, 0.12, 0.21)", "valence_spin_splitting_meV": 8, "valence_spin_splitting_coefficient_α_eV_Å": 0.26, "conduction_spin_splitting_meV": 510}, "structure": {"cell": {"a": 4.154, "b": 4.244, "c": 6.966, "alpha": 105.49, "beta": 99.94, "gamma": 91.96}, "sites": [["Bi", "1a", 0, 0, 0], ["Bi", "1a", 0.4468, 0.3031, 0.6461], ["S", "1a", 0.7728, 0.5713, 0.3531], ["O", "1a", 0.1379, 0.5208, 0.3791], ["O", "1a", 0.5254, 0.8237, 0.8094], ["O", "1a", 0.644, 0.3762, 0.128], ["O", "1a", 0.7464, 0.9236, 0.355], ["O", "1a", 1.0029, 0.3303, 0.8113]], "relaxed_in": "r²SCAN", "starting_structure": "a calculated one from the Alexandria database"}, "ground_state": {"method": "r²SCAN", "program": "dft", "energy_above_hull_meV_per_atom": 102, "magnetic_order": "none"}, "notes_on_the_results": {"notes": ["Without the coupling, neither edge is a threefold level that lies clear of the other bands, so no split-off energy is given.", "Spins at the valence edge: the band's two branches lie 7.6 meV apart. The edge lies 0.020 Å⁻¹ from the zone-boundary point k = (0.5, 0.5, −0.5), where time reversal makes them meet, and 1.9 meV higher than the band there. Near that point they part by 2αk, with a linear coefficient α of 0.26 eV Å roughly along [1 0 −1] and next to nothing across it. The spins keep mostly to one axis, along [2 −1 3]. Their component along it makes up 99% of their squared length, with each direction of k weighted by its splitting squared. By the same measure, Rashba's pattern makes up 39%.", "Spins at the conduction edge: the band's two branches lie 511 meV apart, with their spins roughly along [1 −1 0]. The edge is a valley away from the k-points at which time reversal makes them meet, so it has no linear coefficient. Of such points the band comes nearest to the edge at Γ, 274 meV higher, near which its branches part by 2αk, with α of 0.93 eV Å roughly along [3 2 1], 0.39 along [2 −3 −2], and next to nothing at right angles to both.", "The remaining notes are on the crystal's structure and ground state.", "Without spin–orbit coupling, a wide gap in r²SCAN of an oxide of Bi is typically within about 10% of the measured edge of absorption."]}, "run_times": {"this_property": ["r²SCAN+SOC single point with band energies (8 atoms, 90 k-points, with a search for the band edges over many further k-points): 20 s on 16 vCPUs (AMD EPYC)."]}}